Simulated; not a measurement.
{"formula": "HfWO4", "space_group": "Cmmm", "property": "refractive index and optical absorption", "method": {"name": "r²SCAN+U by independent particles, moved to HSE06's gap, without excitons, local fields, phonons or spin–orbit coupling", "program": "dft", "known_error": "We have no test on magnets, and in our tests on 54 other crystals with direct gaps over 1.2 eV, it missed the refractive index measured below the gap by 3% on average."}, "notes": ["Those differ slightly, which adds to the error of any difference between the runs, and can by itself fail a check.", "In a magnet one shift for all transitions is crude, and those within an ion's own shell, which colour many such crystals, are missing. If p, d or f levels of W form a band edge, spin–orbit coupling mixes them, which can brighten a weak or forbidden transition, though not one that parity forbids, and can shrink the spread between polarisations.", "Spin–orbit coupling, which is left out, may change the gap and this spectrum.", "The onsets share the error of HSE06's gap. In our one test on a magnet of a 4d or 5d metal HSE06's gap was about 2 eV wider than the measured one, and in 44 magnetic insulators of 3d metals it missed by 0.7 eV on average.", "The remaining notes are on the crystal's structure and ground state.", "The gap in r²SCAN+U may be too narrow, but a U on Mo or W can also open a gap in a crystal that is really a metal.", "The magnetic orders were compared without spin–orbit coupling, which is strong on W, and can change which is lowest.", "r²SCAN+U can choose the wrong magnetic order, or give one to a crystal that really has none."], "caution": "Some of these results are doubtful; see the notes after them.", "structure": {"cell": {"a": 6.707, "b": 6.792, "c": 3.211}, "sites": [["Hf", "2a", 0, 0, 0], ["W", "2c", 0.5, 0, 0.5], ["O", "4h", 0.1996, 0, 0.5], ["O", "4i", 0, 0.3049, 0]], "relaxed_in": "r²SCAN+U (U = 3 eV on W)", "starting_structure": "a calculated one from the Alexandria database"}, "values": {"refractive_index_at_long_wavelengths": 2.29, "electronic_permittivity": 5.23, "refractive_index_at_589_nm": 2.3, "refractive_index_at_589_nm_by_polarisation": {"along a": 2.29, "along b": 2.25, "along c": 2.35}, "birefringence_at_long_wavelengths": 0.078, "birefringence_at_589_nm": 0.097, "abbe_number": null, "onset_of_direct_absorption_at_1_per_μm_eV": 1.43, "onset_above_band_gap_eV": 0.48, "onset_of_direct_absorption_at_10_per_μm_eV": 3.87, "direct_absorption_at_589_nm_per_μm": 0.11, "efficiency_of_an_ideal_solar_cell_0.5_μm_thick_by_direct_absorption_percent": 15.3}, "ground_state": {"method": "r²SCAN+U", "program": "dft", "energy_above_hull_meV_per_atom": 67, "magnetic_order": "antiferromagnetic"}, "notes_on_the_results": {"notes": ["Every transition is moved down by 0.36 eV, which makes the least direct gap 1.09 eV, as in HSE06. The band gap in HSE06 is 0.95 eV, and without phonons nothing is absorbed between the two.", "The transition across r²SCAN+U's least direct gap is forbidden or nearly so: its Kane energy 2|p|²/m is under 0.01 eV. No transition at that point up to 3.0 eV higher has a mean Kane energy of 1 eV.", "Direct absorption that is under 1 per μm, but can still matter in a thick piece, begins at the least direct gap of 1.09 eV.", "Some polarisation reaches 1 per μm at 1.39 eV, and at 1.65 eV all of them do, a spread of 0.26 eV. By axis, it is first reached at 1.39 eV along a, 1.40 eV along b and 1.65 eV along c.", "Up to 8 eV, the mean ε₂, smoothed, has peaks of 0.70 at 1.7 eV, 1.0 at 3.5 eV, 3.7 at 4.1 eV and 5.5 at 7.3 eV.", "Light of 589 nm lies above the direct gap, so the index there is the real part of a complex one, which we haven't tested and which can change fast with the wavelength. The mean index rises by 0.1505 from 656 to 486 nm, for an Abbe number of 8.7, which doesn't count, since the crystal absorbs at or near those wavelengths.", "Sunlight (AM1.5G) offers 50.9 mA/cm² above the band gap of 0.95 eV, of which a film 500 nm thick on a mirror, with no reflection at its front, absorbs 25.8 by direct transitions. With only the radiative loss of a perfect absorber with that gap, a film's efficiency would be 15.3%.", "HSE06 can hold up moments and open a false gap in a compound of a 4d or 5d metal that is really a metal, as many ruthenates and molybdates are.", "The remaining notes are on the crystal's structure and ground state.", "One compound that might be among its lowest competing phases, W₈O₂₁ (from the Materials Project, space group Pbam, with 116 atoms in its primitive cell), went uncalculated, so the energy above the hull may be too low.", "A U works against bonds between atoms of Mo or W, and favours moments in their place: in our tests with r²SCAN, it removed the pairs of MoO₂'s measured structure, and took the real La₂Mo₂O₇ from 9 to 67 meV per atom above the hull. Here such atoms have moments and lie near enough to bond, so those moments, the structure and any gap may be false, and the crystal may seem more stable than it is."]}, "run_times": {"this_property": ["HSE06 single point with band energies (12 atoms, 45 k-points, bands at 4 k-points, spin-polarised): 30 s on 16 vCPUs (AMD EPYC).", "PBEsol+U single point, 2 runs (12 atoms, 3×3×3 k-mesh, spin-polarised): 5 to 8 s each on 4 vCPUs (AMD EPYC).", "PBEsol+U search for the lowest filling of the orbitals (12 atoms, 3×3×3 k-mesh, spin-polarised, light settings): 59 s on 4 vCPUs (AMD EPYC).", "HSE06 single point with band energies, 2 runs (12 atoms, 45 k-points, spin-polarised): 2.1 min (bands at 1 k-point) and 2.7 min (bands at 4 k-points) on 16 vCPUs (AMD EPYC).", "r²SCAN+U single point with independent-particle optics, 2 runs (12 atoms, 672 k-points, spin-polarised): 66 s (1 k-point for the optics, 36 empty bands) and 24 min (54 empty bands) on 16 vCPUs.", "Together these used 8.2 vCPU-hours."]}}